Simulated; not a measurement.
{"formula": "ScNbO4", "space_group": "Pnc2", "property": "point defect", "of": {"defect": "Mg on Sc's site"}, "method": {"name": "HSE06 supercell at one k-point, with the atoms held where r²SCAN left them after a search in PBEsol, and corrected for its size", "program": "VASP 6.6.1, with our DFT code for the band gap and the permittivities, and pydefect 0.10.1 for the correction"}, "notes": ["Charges from +3 to −1 were calculated, in a supercell of 96 atoms whose images lie 11.2 Å apart. There, at one mean-value k-point, away from Γ, VASP relaxed 15 defect structures with PBEsol, and then, with r²SCAN, the best at each charge that the defect held. A relaxation stops, often at its first step in the second functional, once it is predicted to gain under 4 meV more in the first or 8 meV in the second, and that gain is counted. One that runs out of steps may have up to 50 meV left. The size correction (after Kumagai and Oba) uses a static permittivity of 18 to 29 by axis.", "This Mg has no valence electron left to give once the defect's charge is −1, so at +1 the further holes are on the host's atoms. Only the nearest neighbours are listed, so longer bonds may be left out.", "In such a compound of Nb, HSE06's gap may be too wide as well as too narrow, and the levels' depths err with it.", "The remaining notes are on the crystal's structure and ground state.", "In a wide-gap oxide of Ti, V, Nb, Ta, Mo or W, the gap in r²SCAN is typically 0 to 15% below the measured edge of absorption, by our tests."], "caution": "Some of these results are doubtful; see the notes after them.", "values": {"host_band_gap_eV": 4.92, "stable_charges": [2, 1, -1], "further_charges_may_be_stable": true, "transition_levels": [{"charges": "+2/+1", "above_valence_band_eV": 0.78, "below_conduction_band_eV": 4.14}, {"charges": "+1/-1", "above_valence_band_eV": 1.06, "below_conduction_band_eV": 3.85}]}, "structure": {"cell": {"a": 5.104, "b": 4.813, "c": 5.705}, "sites": [["Sc", "2a", 0, 0, 0], ["Nb", "2b", 0.5, 0, 0.3667], ["O", "4c", 0.189, 0.2115, 0.2853], ["O", "4c", 0.337, 0.7397, 0.5658]], "relaxed_in": "r²SCAN", "starting_structure": "a calculated one from the Alexandria database"}, "ground_state": {"method": "r²SCAN", "program": "our DFT code", "energy_above_hull_meV_per_atom": 14, "magnetic_order": "none"}, "notes_on_the_results": {"notes": ["VASP then ran HSE06 on four of the defect's structures and on the perfect cell, with the atoms held. Those are the states that were stable in r²SCAN or might become so, and the hybrid hasn't tested any other charge. The valence-band top is the perfect cell's highest level, moved by r²SCAN's step from its k-point to the true top, and the gap of 4.9 eV is HSE06's by our DFT code.", "As the Fermi level rises through the gap, the defect's charge goes from +2 to +1, then −1. (+2/+1) lies 0.78 eV above the valence-band top and 4.14 eV below the conduction-band bottom. (+1/−1) lies 1.06 eV above the valence-band top and 3.85 eV below the conduction-band bottom. It takes more than one electron at once, but there the charge 0 lies 0.09 eV higher, so near that a negative U isn't shown.", "Counting from the valence-band top, the study from r²SCAN's energies, in the same gap, has (+2/+1) at 0.83 eV; (+1/0) at 0.92 eV; (0/−1) at 1.00 eV.", "At a charge of −1, it has 6 O at 2.08 to 2.14 Å, where Sc had 6 O at 2.09 to 2.15 Å. At a charge of +1, it has 6 O at 1.96 to 2.22 Å, where Sc had 6 O at 2.09 to 2.15 Å, and lies 0.3 Å off the site, and one O atom has moved 1.0 Å off its site, and two O have formed a bond of 1.50 Å. At a charge of +2, with one unpaired electron and 62% of the atoms' spin on one O, it has 6 O at 1.91 to 2.28 Å, where Sc had 6 O at 2.09 to 2.15 Å, and lies 0.4 Å off the site, and one O atom has moved 1.2 Å off its site, and two O have formed a bond of 1.39 Å.", "At a charge of +2, HSE06 leaves a force of 2.2 eV/Å, net of any in the perfect cell, on an atom, so that state might gain up to some tenths of an eV by relaxing.", "The remaining notes are on the crystal's structure and ground state.", "The crystal lies 14 meV per atom above another structure of this formula, one from the Materials Project in space group P2/c."], "on_the_method": {"known_error": "Only two deep acceptors' levels were checked, which were 0.06 and 0.13 eV deeper than measured."}}, "run_times": {"this_property": ["Our DFT code, r²SCAN single point (12 atoms, 72 k-points): 8 s on 4 vCPUs (AMD EPYC).", "Our DFT code, HSE06 single point with band energies (12 atoms, 36 k-points, bands at 2 k-points): 35 s on 16 vCPUs (AMD EPYC).", "Our DFT code, r²SCAN single point with band energies (12 atoms, 128 k-points, bands at 4 k-points): 10 s on 4 vCPUs (AMD EPYC).", "Our DFT code, r²SCAN DFPT Γ-point phonons, permittivity and Born charges with their ground state (12 atoms, 72 k-points, further k-points of its own for the field's response): 21 s on 16 vCPUs (AMD EPYC).", "pydefect, finite-size charge corrections, 19 runs: 2 to 4 s each on 4 vCPUs (AMD EPYC), summing to 48 s.", "Its runs, timed or not, include those on the perfect crystal, and the semilocal search for the defect's structures."]}}